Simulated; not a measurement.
{"series": "The ions of PH₃₋ₙ(OMe)ₙ, in the gas", "what_changes": "the number of H ligands that OMe replaces, n", "about": "These values are gathered from the members' own records, and the series may have further members that aren't given here. A pair of members is compared in the methods that have both. The methods disagree on it if two put it in opposite orders, each by more than any stated margin, and it's otherwise too close to tell if one is within that margin. Signs are counted likewise. A percentage is null where the mean size is within the margin. Agreement between methods doesn't show that they're right.", "quantities": [{"quantity": "the vertical ionisation energy, in eV", "methods_and_checks": ["Single points in PySCF, in a triple-zeta basis with diffuse functions (quadruple zeta for CCSD(T)), on ωB97X-D3(BJ) structures, with a shared spin–orbit shift and, unless the value is vertical, zero-point energy. A member may never have been made. The check that follows covers only the members that are marked as within it. On 58 measured vertical ionisation energies of main-group molecules (all closed-shell, and mostly halides, hydrides and organics), ωB97M-V is off by a mean of 0.14 eV (1.3%), which passes the limit of 3% that was set beforehand, as do its trends."], "members": [{"member": "PH3", "note": "It's within the check.", "ωB97M-V": 10.55, "PBE0-D3(BJ)": 10.45, "r²SCAN-D4": 10.41, "B2GP-PLYP-D3(BJ)": 10.44, "CCSD(T)": 10.56}, {"member": "PH2(OMe)", "ωB97M-V": 10.03, "PBE0-D3(BJ)": 9.89, "r²SCAN-D4": 9.81, "B2GP-PLYP-D3(BJ)": 9.93, "CCSD(T)": 10.06}, {"member": "P(OMe)3", "ωB97M-V": 9.2, "PBE0-D3(BJ)": 8.98, "r²SCAN-D4": 8.81, "B2GP-PLYP-D3(BJ)": 9.11, "CCSD(T)": 9.25}], "agreement": {"margin": 0.05, "all methods": {"on_each_member's_sign": {"agree": 3, "disagree": 0}, "on_each_pair's_order": {"agree": 3, "disagree": 0}}, "PBE0-D3(BJ) against ωB97M-V": {"on_each_member's_sign": {"agree": 3, "disagree": 0}, "on_each_pair's_order": {"agree": 3, "disagree": 0}, "mean_difference": -0.153, "mean_absolute_difference_as_percent_of_the_mean_size": 1.5, "mean_absolute_difference_in_changes_between_members_as_percent_of_their_mean_size": 8.9}, "r²SCAN-D4 against ωB97M-V": {"on_each_member's_sign": {"agree": 3, "disagree": 0}, "on_each_pair's_order": {"agree": 3, "disagree": 0}, "mean_difference": -0.25, "mean_absolute_difference_as_percent_of_the_mean_size": 2.5, "mean_absolute_difference_in_changes_between_members_as_percent_of_their_mean_size": 18.5}, "B2GP-PLYP-D3(BJ) against ωB97M-V": {"on_each_member's_sign": {"agree": 3, "disagree": 0}, "on_each_pair's_order": {"agree": 3, "disagree": 0}, "mean_difference": -0.1, "mean_absolute_difference_as_percent_of_the_mean_size": 1.0, "mean_absolute_difference_in_changes_between_members_as_percent_of_their_mean_size": 1.5}, "CCSD(T) against ωB97M-V": {"on_each_member's_sign": {"agree": 3, "disagree": 0}, "on_each_pair's_order": {"agree": 3, "disagree": 0}, "mean_difference": 0.03, "mean_absolute_difference_as_percent_of_the_mean_size": 0.3, "mean_absolute_difference_in_changes_between_members_as_percent_of_their_mean_size": 3.0}}}, {"quantity": "the adiabatic ionisation energy, in eV", "methods_and_checks": ["Single points in PySCF, in a triple-zeta basis with diffuse functions (quadruple zeta for CCSD(T)), on ωB97X-D3(BJ) structures, with a shared spin–orbit shift and, unless the value is vertical, zero-point energy. A member may never have been made. Each ion has the lowest form that any start reached. Other isomers weren't searched for, and may lie lower. The check that follows covers only the members that are marked as within it. On 34 measured adiabatic ionisation energies of main-group molecules (mostly small hydrides, halides and alkyls, and none of Ga, In, Sn or Zn), ωB97M-V is off by a mean of 0.16 eV (1.6%), which passes the limit of 3% that was set beforehand, as do its trends."], "members": [{"member": "PH3", "ωB97M-V": 9.85, "PBE0-D3(BJ)": 9.72, "r²SCAN-D4": 9.68, "B2GP-PLYP-D3(BJ)": 9.68, "CCSD(T)": 9.81}, {"member": "PH2(OMe)", "ωB97M-V": 8.9, "PBE0-D3(BJ)": 8.75, "r²SCAN-D4": 8.67, "B2GP-PLYP-D3(BJ)": 8.76, "CCSD(T)": 8.91}, {"member": "P(OMe)3", "ωB97M-V": 8.16, "PBE0-D3(BJ)": 7.94, "r²SCAN-D4": 7.82, "B2GP-PLYP-D3(BJ)": 7.98, "CCSD(T)": 8.13}], "agreement": {"margin": 0.05, "all methods": {"on_each_member's_sign": {"agree": 3, "disagree": 0}, "on_each_pair's_order": {"agree": 3, "disagree": 0}}, "PBE0-D3(BJ) against ωB97M-V": {"on_each_member's_sign": {"agree": 3, "disagree": 0}, "on_each_pair's_order": {"agree": 3, "disagree": 0}, "mean_difference": -0.167, "mean_absolute_difference_as_percent_of_the_mean_size": 1.9, "mean_absolute_difference_in_changes_between_members_as_percent_of_their_mean_size": 5.3}, "r²SCAN-D4 against ωB97M-V": {"on_each_member's_sign": {"agree": 3, "disagree": 0}, "on_each_pair's_order": {"agree": 3, "disagree": 0}, "mean_difference": -0.247, "mean_absolute_difference_as_percent_of_the_mean_size": 2.7, "mean_absolute_difference_in_changes_between_members_as_percent_of_their_mean_size": 10.1}, "B2GP-PLYP-D3(BJ) against ωB97M-V": {"on_each_member's_sign": {"agree": 3, "disagree": 0}, "on_each_pair's_order": {"agree": 3, "disagree": 0}, "mean_difference": -0.163, "mean_absolute_difference_as_percent_of_the_mean_size": 1.8, "mean_absolute_difference_in_changes_between_members_as_percent_of_their_mean_size": 2.4}, "CCSD(T) against ωB97M-V": {"on_each_member's_sign": {"agree": 3, "disagree": 0}, "on_each_pair's_order": {"agree": 3, "disagree": 0}, "mean_difference": -0.02, "mean_absolute_difference_as_percent_of_the_mean_size": 0.3, "mean_absolute_difference_in_changes_between_members_as_percent_of_their_mean_size": 3.0}}}, {"quantity": "the peak of the total cross section for ionisation by electrons, in Å²", "methods_and_checks": ["The binary-encounter-Bethe (BEB) model, on PySCF's Hartree–Fock orbitals with its threshold moved to DFT's ionisation energy, or on G₀W₀'s levels from ωB97X-D3(BJ). Both have core potentials beyond Ne. On 13 measured peak cross sections of main-group molecules (etchants, CO2 and halides of Si, Ga, Ge and Sn), BEB on Hartree–Fock's levels is off by a mean of 1.54 Å² (20.6%), and it misses the limits that were set beforehand (20% in values, 50% in their differences, and 85% of those with the right sign). On those 13, BEB on G₀W₀'s levels is off by 22.7%, and misses the limits too. On 7 more (alcohols, oxides of nitrogen and C2H2), which are too few to judge, the two are off by 12.5% and 20.6%, or 16.1% and 19.5% with a rough value for SiMe4."], "members": [{"member": "PH3", "BEB on Hartree–Fock's levels": 4.86, "BEB on G₀W₀'s levels": 5.08}, {"member": "PH2(OMe)", "BEB on Hartree–Fock's levels": 8.14, "BEB on G₀W₀'s levels": 8.97}, {"member": "P(OMe)3", "BEB on Hartree–Fock's levels": 15.2, "BEB on G₀W₀'s levels": 17.4}], "agreement": {"BEB on G₀W₀'s levels against BEB on Hartree–Fock's levels": {"on_each_member's_sign": {"agree": 3, "disagree": 0}, "on_each_pair's_order": {"agree": 3, "disagree": 0}, "mean_difference": 1.08, "mean_absolute_difference_as_percent_of_the_mean_size": 11.5, "mean_absolute_difference_in_changes_between_members_as_percent_of_their_mean_size": 19.1}}}, {"quantity": "the mean static electronic polarisability, in Å³", "methods_and_checks": ["ωB97M-V without its VV10 term, in PySCF, with all electrons in x2c-TZVPPall and diffuse functions. The polarisability is the electronic part alone, from the dipole in small static fields. The check that follows covers only the members that are marked as within it. On 16 measured polarisabilities (of hydrides, halides, three metallocenes and OsO4), ωB97M-V is off by a mean of 0.31 Å³ (3.6%), which passes the limit of 6% that was set beforehand, as do its trends."], "members": [{"member": "PH3", "note": "It's within the check.", "ωB97M-V": 4.53}, {"member": "PH2(OMe)", "ωB97M-V": 6.75}, {"member": "P(OMe)3", "ωB97M-V": 11.4}]}]}